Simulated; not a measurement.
{"formula": "Ti3Nb2MoB4", "space_group": "Amm2", "property": "plasma frequency and Fermi velocity", "method": {"name": "r²SCAN", "program": "The DFT code and BoltzTraP2 26.3.1", "known_error": "In our tests on 28 metals, its plasma frequencies missed the measured ones by 13% in the median and were mostly too high, most of all in the magnets Fe and FeSn, at 1.7 and 2.6 times the measured."}, "notes": ["BoltzTraP2 interpolated the bands from 283 irreducible k-points. The sums over the Fermi surface are at 300 K, without spin–orbit coupling. The plasma frequency is Drude's, unscreened. All electrons are taken to have one mean free path λ, which isn't calculated. Correlations that make electrons heavier are left out."], "values": {"plasma_frequency_eV": 3.85, "rms_fermi_velocity_1e5_m_per_s": 3.49, "resistivity_times_mean_free_path_1e-16_ohm_m2": 12.2, "lowest_plasma_frequency_eV": 3.36, "highest_plasma_frequency_eV": 4.58, "resistivity_times_mean_free_path_along_best_axis_1e-16_ohm_m2": 8.85, "resistivity_times_mean_free_path_along_worst_axis_1e-16_ohm_m2": 15.6}, "structure": {"cell": {"a": 3.219, "b": 8.599, "c": 8.56}, "sites": [["Ti", "2a", 0, 0, 0], ["Ti", "4e", 0.5, 0.2478, 0.4251], ["Nb", "4d", 0, 0.1797, 0.6754], ["Mo", "2a", 0, 0, 0.355], ["B", "2b", 0.5, 0, 0.5673], ["B", "2b", 0.5, 0, 0.7828], ["B", "4e", 0.5, 0.104, 0.1787]], "relaxed_in": "r²SCAN", "starting_structure": "a calculated one, made by putting other elements into a structure from the Materials Project or the Crystallography Open Database and relaxing it with the learned potential PET-OMat"}, "ground_state": {"method": "r²SCAN", "program": "dft", "energy_above_hull_meV_per_atom": 32, "magnetic_order": "none"}, "notes_on_the_results": {"notes": ["The plasma frequency is 4.58 eV along a, 3.50 along c and 3.36 along b, with a root mean square of 3.85. On their own k-mesh, these sums have 0.55 states per eV and atom at the Fermi level.", "The resistivity times λ is 8.85 × 10⁻¹⁶ Ω m² along a, 14.6 along c and 15.6 along b, with a harmonic mean of 12.2."]}, "run_times": {"this_property": ["r²SCAN single point with band energies (10 atoms, 384 k-points, bands at 118 k-points): 37 s on 4 vCPUs (AMD EPYC).", "r²SCAN single point with band energies, 2 runs (10 atoms, 384 k-points): 13 s (bands at 283 k-points) and 14 s (bands at 320 k-points) on 16 vCPUs (AMD EPYC).", "BoltzTraP2, band interpolation and Boltzmann transport, 2 runs (10 atoms, 5 bands): 4 s (118 irreducible k-points) and 4 s (283 irreducible k-points) on 4 vCPUs (AMD EPYC).", "Together these used 10 vCPU-minutes."]}}